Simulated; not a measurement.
{"formula": "SiC", "crystal": "3C-SiC", "space_group": "F-43m", "property": "how much a point defect lowers the lattice thermal conductivity", "of": {"defect": "Ta on C's site", "site": "4c (0.25, 0.25, 0.25)", "charge": 3, "unpaired_electrons": 0, "guest's_distance_from_that_site_in_r²SCAN_Å": 1.38, "masses_amu": {"Ta": 180.9, "C": 12.0}, "1e20_per_cm3_as_percent_of_the_atoms": 0.1}, "series": ["Defects on C's site in 3C-SiC, at a charge of +3, as scatterers of heat", "Ta on C's site in 3C-SiC, at each charge, as a scatterer of heat", "Ta on C's site in different crystals, at a charge of +3, as a scatterer of heat"], "method": {"programs": "VASP 6.6.1 for the forces, phono3py 4.13 for three-phonon scattering and the Boltzmann equation, FourPhonon 1.3 for four-phonon scattering, and our own scripts for the sum over the three lowest branches, isotope scattering (by Tamura's formula), relaxations, force constants and T-matrix", "steps": ["The defect's spin and starting structure were taken from a separate search of ours in VASP, among several structures. By that search's energies in r²SCAN, set against HSE06's band edges, this is its stable charge for Fermi levels from 0 to 0.88 eV above the valence-band top, in a gap of 2.23 eV.", "It was relaxed in r²SCAN in supercells of 64 and 216 sites, and from r²SCAN's structure in HSE06 and in PBEsol in 64, each at that method's own lattice constants, in a uniform background charge. Since one k-point can distort a defect in the small supercell, r²SCAN relaxed it there with 4 symmetric ones, and the force that one alone then leaves was taken out of the other two methods' relaxations. Its distances and stretching constants are given for the large supercell in r²SCAN, and for the small one in the other two.", "In each of those, force constants were calculated for the guest and its first neighbours, and for any far-moved or spin-bearing atoms and their neighbours, by moves of ±0.02 Å, with symmetry used for equivalent atoms. In r²SCAN's small supercell that was done for the nearest 20 atoms, out to about the second neighbours, and every method takes the outer ones' part from there. HSE06 and PBEsol take the change from the small supercell to the large one from r²SCAN. Further out, to about 8 Å, the change in the force constants comes from the defect's strain and the pure crystal's third-order constants.", "Each phonon's rate of scattering is the T-matrix's, which holds to all orders for one defect in an endless crystal (after Mingo and others, 2010). It's averaged over the defect's orientations, multiplied by the concentration, and added to the phonon's other rates. A rate that is given for a frequency is a weighted mean over the phonons within about 12% of it, each scaled to it as the fourth power (or within about 20% and as the square, for the pure crystal's). So near a sharp resonance it can be far from the rate at that very frequency. Mass and bonds interfere, so their separate parts don't add up to the whole. A resonance here is a frequency at which one scattering channel's phase shift rises through an odd multiple of π/2, where that channel scatters as strongly as it can. It may be sharp or very broad, and is counted only if the shift goes on by at least 0.1π before it falls back. The shifts are found with the crystal's spectrum smoothed over about 0.2% of its highest frequency, so a resonance that needs a sharper feature of that spectrum, such as a flat band's edge, isn't counted. In 200 tests on coarser grids of frequencies and wavevectors, 96% gave the same result within 3%. In the others the lowest resonance moved by up to 60%, or was found on only one grid.", "The pure crystal was relaxed in each method, at 0 K and with no thermal expansion. HSE06's was relaxed in r²SCAN with the hybrid's change in the forces and stress added, as found in a supercell of 64 atoms.", "Its harmonic force constants come from moving each atom by ±0.02 Å, in r²SCAN in a supercell of 216 atoms. HSE06's and PBEsol's are those, plus the method's own difference from r²SCAN in 64 atoms. Each supercell has one k-point, away from Γ, and a cutoff of 420 eV. The dipoles' long-range part has VASP's Born charges in PBEsol, and the electronic permittivity in r²SCAN from our DFT code. It's multiplied by 1.02 in HSE06 and 0.92 in PBEsol, as fitted to their distant force constants.", "Its third- and fourth-order constants were fitted to the forces in small, randomly shaken supercells, in r²SCAN and in PBEsol. HSE06 has no fit of its own. It takes r²SCAN's, with the third order multiplied by 1.02, the ratio of the two methods' cubic forces in one shaken supercell.", "The conductivity is the lattice's alone, with three-phonon, four-phonon and natural isotope scattering, and is a mean over directions unless one is named. Relaxation times were summed over a mesh of 29,791 wavevectors, except in the three lowest branches, which our own script summed over 6,000 distinct ones that crowd towards Γ. There the three- and four-phonon rates are interpolated, with the three-phonon ones near Γ calculated on meshes two and four times as fine. For longer waves than were calculated, both are taken to fall as the square of the frequency. What the full solution of the Boltzmann equation adds to the relaxation times' result was taken from a mesh of 9,261 wavevectors, and the tunnelling between branches was added."], "known_error": "This method missed our pass mark against measurements at 300 K. For 11 impurities that give few free carriers, r²SCAN's added thermal resistivity is typically off by a factor of 1.6, either way, where the mark was 1.5. The worst three are off by 2.5 to 3, and the conductivity itself typically by 22%. Of 21 pairs of their samples that differ clearly, 15 are in the right order. A twelfth impurity gave no result. It's much worse for dopants that give free carriers. For five in Si, 3C-SiC and GaN, the measured added resistivity is typically four times r²SCAN's, and can be far more, probably because the carriers' own scattering is left out. So these values aren't those of a crystal with that many free carriers. The change in the force constants is cut off beyond the nearest atoms, in every method alike. Against r²SCAN's own forces for a frozen sound wave, on ten dopants, that put the bonds' part of the scattering off by about 10% in the middle of the acoustic band, and by a typical factor of 1.5 (2.7 at worst) at the lowest frequencies tested, either way. Against published calculations of 12 defects, r²SCAN's added resistivity is within 40% for nine. For three shallow dopants it's about two to four times smaller than theirs, which we haven't explained."}, "results": {"r²SCAN": {"mean_conductivity_at_300_K_without_free_carriers_W_per_m_K": {"pure": 477, "1e17 per cm³": 469, "1e18 per cm³": 423, "1e19 per cm³": 275, "1e20 per cm³": 95.9, "1e21 per cm³": 22.2}, "defects_per_cm3_that_lower_it_by": {"a tenth": 8.5e+17, "half": 1.5e+19}, "with_1e20_defects_per_cm3": {"fall_at_300_K_percent": 80, "added_thermal_resistivity_at_300_K_m_K_per_kW": 8.3, "conductivity_at_300_K_with_part_of_the_scattering_W_per_m_K": {"the change of mass alone": 149, "the change of the bonds alone": 168}, "other_conductivities_W_per_m_K": {"at 200 K": {"pure": 921, "with_defects": 117}, "at 400 K": {"pure": 317, "with_defects": 84.2}, "at 600 K": {"pure": 190, "with_defects": 68.6}, "with boundaries that limit free paths to 20 nm, at 300 K": {"pure": 37.9, "with_defects": 22.9}, "with boundaries that limit free paths to 100 nm, at 300 K": {"pure": 115, "with_defects": 38.9}, "with boundaries that limit free paths to 1000 nm, at 300 K": {"pure": 282, "with_defects": 52.9}}, "below_which_half_of_the_heat_is_carried_by_relaxation_times_at_300_K": {"frequency_THz": {"pure": 5.7}, "free_path_nm": {"pure": 470}}, "mean_scattering_rates_of_phonons_at_300_K_per_ns": {"2 THz": {"by_the_defects": 5.1, "by_their_mass_alone": 3.8, "by_their_bonds_alone": 0.65, "in_the_pure_crystal": 1.9}, "3 THz": {"by_the_defects": 120, "by_their_mass_alone": 47, "by_their_bonds_alone": 4.1, "in_the_pure_crystal": 9.2}, "4 THz": {"by_the_defects": 630, "by_their_mass_alone": 680, "by_their_bonds_alone": 19, "in_the_pure_crystal": 8.1}, "6 THz": {"by_the_defects": 330, "by_their_mass_alone": 140, "by_their_bonds_alone": 320, "in_the_pure_crystal": 25}, "8 THz": {"by_the_defects": 230, "by_their_mass_alone": 67, "by_their_bonds_alone": 210, "in_the_pure_crystal": 28}, "12 THz": {"by_the_defects": 220, "by_their_mass_alone": 78, "by_their_bonds_alone": 220, "in_the_pure_crystal": 100}}}, "lowest_resonance": {"frequency_THz": 3.4}, "the_guest's_neighbours": [{"to": "3 C", "distance_Å": 2.12, "stretching_constant_eV_per_Å2": 11.8}, {"to": "3 Si", "distance_Å": 2.35, "stretching_constant_eV_per_Å2": 17.9}, {"to": "1 Si", "distance_Å": 3.17, "stretching_constant_eV_per_Å2": -0.2}], "C's_neighbours_in_the_pure_crystal": [{"to": "4 Si", "distance_Å": 1.89, "stretching_constant_eV_per_Å2": 10.0}], "principal_stiffnesses_against_moving_that_atom_alone_eV_per_Å2": {"Ta": [26.8, 40.3, 40.3], "C in the pure crystal": [25.4, 25.4, 25.4]}}, "HSE06": {"mean_conductivity_at_300_K_without_free_carriers_W_per_m_K": {"pure": 517, "1e17 per cm³": 508, "1e18 per cm³": 455, "1e19 per cm³": 290, "1e20 per cm³": 98.4, "1e21 per cm³": 22.9}, "defects_per_cm3_that_lower_it_by": {"a tenth": 7.9e+17, "half": 1.4e+19}, "with_1e20_defects_per_cm3": {"fall_at_300_K_percent": 81, "added_thermal_resistivity_at_300_K_m_K_per_kW": 8.2, "conductivity_at_300_K_with_part_of_the_scattering_W_per_m_K": {"the change of mass alone": 154, "the change of the bonds alone": 172}, "other_conductivities_W_per_m_K": {"at 200 K": {"pure": 986, "with_defects": 120}, "at 400 K": {"pure": 344, "with_defects": 86.6}, "at 600 K": {"pure": 207, "with_defects": 71.0}, "with boundaries that limit free paths to 20 nm, at 300 K": {"pure": 39.1, "with_defects": 23.4}, "with boundaries that limit free paths to 100 nm, at 300 K": {"pure": 121, "with_defects": 39.8}, "with boundaries that limit free paths to 1000 nm, at 300 K": {"pure": 305, "with_defects": 54.2}}, "below_which_half_of_the_heat_is_carried_by_relaxation_times_at_300_K": {"frequency_THz": {"pure": 5.8}, "free_path_nm": {"pure": 510}}, "mean_scattering_rates_of_phonons_at_300_K_per_ns": {"2 THz": {"by_the_defects": 5.0, "by_their_mass_alone": 3.8, "by_their_bonds_alone": 0.63, "in_the_pure_crystal": 1.9}, "3 THz": {"by_the_defects": 110, "by_their_mass_alone": 47, "by_their_bonds_alone": 3.9, "in_the_pure_crystal": 8.5}, "4 THz": {"by_the_defects": 600, "by_their_mass_alone": 660, "by_their_bonds_alone": 19, "in_the_pure_crystal": 7.4}, "6 THz": {"by_the_defects": 330, "by_their_mass_alone": 150, "by_their_bonds_alone": 320, "in_the_pure_crystal": 22}, "8 THz": {"by_the_defects": 240, "by_their_mass_alone": 68, "by_their_bonds_alone": 210, "in_the_pure_crystal": 28}, "12 THz": {"by_the_defects": 230, "by_their_mass_alone": 78, "by_their_bonds_alone": 220, "in_the_pure_crystal": 91}}}, "lowest_resonance": {"frequency_THz": 3.5}, "the_guest's_neighbours": [{"to": "3 C", "distance_Å": 2.1, "stretching_constant_eV_per_Å2": 12.3}, {"to": "3 Si", "distance_Å": 2.33, "stretching_constant_eV_per_Å2": 19.1}, {"to": "1 Si", "stretching_constant_eV_per_Å2": 0.1}], "C's_neighbours_in_the_pure_crystal": [{"to": "4 Si", "distance_Å": 1.88, "stretching_constant_eV_per_Å2": 10.5}], "principal_stiffnesses_against_moving_that_atom_alone_eV_per_Å2": {"Ta": [28.2, 41.3, 41.3], "C in the pure crystal": [26.1, 26.1, 26.1]}}, "PBEsol": {"mean_conductivity_at_300_K_without_free_carriers_W_per_m_K": {"pure": 463, "1e17 per cm³": 455, "1e18 per cm³": 407, "1e19 per cm³": 261, "1e20 per cm³": 90.1, "1e21 per cm³": 21.1}, "defects_per_cm3_that_lower_it_by": {"a tenth": 7.8e+17, "half": 1.4e+19}, "with_1e20_defects_per_cm3": {"fall_at_300_K_percent": 81, "added_thermal_resistivity_at_300_K_m_K_per_kW": 8.9, "conductivity_at_300_K_with_part_of_the_scattering_W_per_m_K": {"the change of mass alone": 142, "the change of the bonds alone": 151}, "other_conductivities_W_per_m_K": {"at 200 K": {"pure": 892, "with_defects": 111}, "at 400 K": {"pure": 306, "with_defects": 78.6}, "at 600 K": {"pure": 182, "with_defects": 63.7}, "with boundaries that limit free paths to 20 nm, at 300 K": {"pure": 37.5, "with_defects": 22.4}, "with boundaries that limit free paths to 100 nm, at 300 K": {"pure": 113, "with_defects": 37.9}, "with boundaries that limit free paths to 1000 nm, at 300 K": {"pure": 279, "with_defects": 51.2}}, "below_which_half_of_the_heat_is_carried_by_relaxation_times_at_300_K": {"frequency_THz": {"pure": 5.5}, "free_path_nm": {"pure": 510}}, "mean_scattering_rates_of_phonons_at_300_K_per_ns": {"2 THz": {"by_the_defects": 6.4, "by_their_mass_alone": 4.6, "by_their_bonds_alone": 0.81, "in_the_pure_crystal": 2.6}, "3 THz": {"by_the_defects": 240, "by_their_mass_alone": 67, "by_their_bonds_alone": 5.4, "in_the_pure_crystal": 8.7}, "4 THz": {"by_the_defects": 590, "by_their_mass_alone": 770, "by_their_bonds_alone": 29, "in_the_pure_crystal": 7.2}, "6 THz": {"by_the_defects": 290, "by_their_mass_alone": 120, "by_their_bonds_alone": 240, "in_the_pure_crystal": 25}, "8 THz": {"by_the_defects": 210, "by_their_mass_alone": 66, "by_their_bonds_alone": 200, "in_the_pure_crystal": 32}, "12 THz": {"by_the_defects": 240, "by_their_mass_alone": 94, "by_their_bonds_alone": 230, "in_the_pure_crystal": 100}}}, "lowest_resonance": {"frequency_THz": 3.3}, "the_guest's_neighbours": [{"to": "3 C", "distance_Å": 2.11, "stretching_constant_eV_per_Å2": 11.8}, {"to": "3 Si", "distance_Å": 2.34, "stretching_constant_eV_per_Å2": 17.6}, {"to": "1 Si", "stretching_constant_eV_per_Å2": -0.1}], "C's_neighbours_in_the_pure_crystal": [{"to": "4 Si", "distance_Å": 1.89, "stretching_constant_eV_per_Å2": 10.1}], "principal_stiffnesses_against_moving_that_atom_alone_eV_per_Å2": {"Ta": [26.0, 38.7, 38.7], "C in the pure crystal": [24.3, 24.3, 24.3]}}}, "structure": {"host": {"cell_in_Å": {"r²SCAN": {"a": 4.354}, "HSE06": {"a": 4.344}, "PBEsol": {"a": 4.358}}, "sites_in_r²SCAN": [["Si", "4a", 0.0, 0.0, 0.0], ["C", "4c", 0.25, 0.25, 0.25]], "starting_structure": "a measured one from the Crystallography Open Database"}, "the_guest's_place_in_r²SCAN_as_fractions_of_the_cell": [0.433, 0.433, 0.433], "nearby_atoms_in_r²SCAN_in_Å_from_the_guest_with_x_along_a_and_y_in_the_plane_of_a_and_b": [["Ta", 0.0, 0.0, 0.0], ["C", 1.39, 1.39, -0.81], ["C", 1.39, -0.81, 1.39], ["C", -0.81, 1.39, 1.39], ["Si", 0.34, 0.34, -2.3], ["Si", 0.34, -2.3, 0.34], ["Si", -2.3, 0.34, 0.34], ["Si", 2.62, 0.29, 0.29], ["Si", 0.29, 0.29, 2.62], ["Si", 0.29, 2.62, 0.29], ["Si", -1.83, -1.83, -1.83]]}, "notes": {"on all the methods": ["These values are for this defect alone, spread at random, with no clusters or precipitates. The higher concentrations may be far more than the crystal can dissolve.", "A charged defect comes with free carriers or with other defects that balance its charge, and their own scattering is left out, as is any heat that carriers conduct. For a shallow dopant, the free carriers can scatter more than the dopant does.", "The charge's pull on the ions is included only within the supercell. In 16 tests in r²SCAN, carrying it on to 11 Å by Coulomb's law typically raised the added resistivity by about 10% (from −4 to +21%), so it's probably a little low here, unless other charges screen that pull. The rates at the lowest frequencies typically rose by half, and at most nearly threefold, while some others fell. In 56 more tests it moved the lowest resonance by over 10% in about a tenth, and at most by a factor of two.", "In r²SCAN the guest has moved 1.4 Å off the site of the C that it replaces, so it isn't a plain substitution, and is more like an interstitial beside a vacancy.", "Spin–orbit coupling is left out.", "In r²SCAN, the added resistivity at 1e20 per cm³ changes by 10% without the finest mesh of wavevectors, by relaxation times, and by 1.9% if the second neighbours' own force constants come from the strain alone.", "The pure crystal's own force constants and scattering rates were calculated once beforehand, in 93 core-hours, which the runs below leave out.", "VASP prints its BRMIX warning once in a charged cell's first, rough run, since that starts from neutral atoms' density. That one is harmless."]}, "run_times": ["r²SCAN relaxation in VASP, 2 runs (64 to 216 atoms): 342 to 758 s each on 32 vCPUs (Intel Xeon).", "r²SCAN relaxation in VASP (64 atoms): 125 s on 16 vCPUs (Intel Xeon).", "r²SCAN force constants in VASP (64 atoms): 1,189 s on 16 vCPUs (Intel Xeon).", "the change in the force constants, and the supercell's stability, 4 runs: 1 to 3 s each on 4 vCPUs (AMD EPYC, Intel Xeon).", "r²SCAN force constants in VASP, 5 runs (216 atoms): 840 to 1,270 s each on 32 vCPUs (AMD EPYC, Intel Xeon).", "the T-matrix, and the Boltzmann equation in phono3py, 3 runs: 373 to 585 s each on 16 vCPUs (AMD EPYC).", "the scattering's phase shifts, for any resonances, 3 runs: 61 to 93 s each on 16 vCPUs (AMD EPYC).", "HSE06 relaxation in VASP (64 atoms): 206 s on 16 vCPUs (Intel Xeon).", "HSE06 force constants in VASP (64 atoms): 1,249 s on 16 vCPUs (Intel Xeon).", "PBEsol relaxation in VASP (64 atoms): 68 s on 16 vCPUs (AMD EPYC).", "PBEsol force constants in VASP (64 atoms): 414 s on 16 vCPUs (AMD EPYC)."]}